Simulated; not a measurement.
{"formula": "Ca3TeO6", "space_group": "P2_1/c", "property": "vacancy", "of": {"defect": "Ca vacancy", "site": ["Ca", "2a", 0, 0, 0], "charge": 0}, "method": {"name": "r²SCAN supercell, relaxed in a fixed cell", "program": "dft", "known_error": "In 25 pure metals the vacancy's energy was 0.3 eV from the measured one on average and up to 1.1 eV off, and five vacancies other than O's in compounds with a gap were 0.2 to 1.1 eV too low; no alloy or metallic compound was checked, and of magnetic compounds only two oxides, whose O vacancies were 0.3 and 0.9 eV too high."}, "notes": ["It is in a supercell of 80 atoms that repeats every 11.1 Å.", "In the compound the chemical potential of Ca is at most its element's, and wherever it is lower, the vacancy costs less by as much.", "Only the neutral defect was calculated, though in a crystal with a gap a charged one may cost less.", "An element's sites are numbered in the order in which the structure lists them.", "The values leave out spin–orbit coupling.", "The remaining notes are on the crystal's structure and ground state.", "The gap in r²SCAN is typically 20 to 30% too narrow, by our tests."], "caution": "Some of these results are doubtful; see the notes after them.", "structure": {"cell": {"a": 5.566, "b": 5.812, "c": 9.742, "beta": 124.55}, "sites": [["Ca", "2a", 0, 0, 0], ["Ca", "4e", 0.2288, 0.0549, 0.745], ["Te", "2d", 0.5, 0, 0.5], ["O", "4e", 0.1689, 0.1784, 0.4505], ["O", "4e", 0.26, 0.7258, 0.43], ["O", "4e", 0.3885, 0.0542, 0.2752]], "relaxed_in": "r²SCAN", "starting_structure": "a calculated one from the Materials Project"}, "values": {"formation_energy_with_its_atom_put_in_its_element_eV": 9.94, "the_same_with_no_atom_moved_eV": 11.12, "element_as": "fcc Ca (space group Fm-3m)", "change_of_net_moment_muB": null}, "ground_state": {"method": "r²SCAN", "program": "dft", "energy_above_hull_meV_per_atom": 0, "magnetic_order": "none"}, "notes_on_the_results": {"notes": ["Of the sites that DFT relaxed, the cheapest is Ca1.", "Relaxing moves the nearest atoms: 6 O by 0.07 Å outwards on average.", "It has no moment. A state with 2.0 μB lies 0.11 eV lower in this cell. It was set aside, since it lies higher once each has its estimated correction for band filling. That estimate is rough for such a vacancy, so its moment is unsure. The crystal's gap in r²SCAN is 4.35 eV, and the vacancy leaves 2.0 holes in the valence band or near it. Electrons or holes crowd the band of so small a cell, and an estimate of that, 0.20 eV, has been taken off the energy. Even so, the vacancy's energy can lie 0.5 eV from a lone one's.", "Many real oxides, nitrides and halides trap a hole on one or two anions beside a cation's vacancy, and a functional without exact exchange tends to spread it. So such a vacancy's empty levels may lie much deeper in the gap, and nothing here shows that it is a shallow acceptor.", "A learned potential (PET-OMat) gave DFT its first guesses, and found no other low minimum by pushing the atoms around this vacancy. From the undistorted crystal, DFT reached the same energy. Eight further starting structures for DFT had a new bond between two of the vacancy's anions. Those gave no clearly lower form. Also relaxed: Ca2 from its first guess, 0.20 eV higher (its largest move is O's 0.26 Å); Ca1 from a starting structure with bonded anions, 0.29 eV higher (its largest move is O's 1.23 Å, its shortest new contact is O–O at 1.47 Å and its highest filled level lies about 0.4 eV above the valence band); Ca1 from a starting structure with bonded anions, 0.60 eV higher (its largest move is O's 1.29 Å, its shortest new contact is O–O at 1.47 Å and its highest filled level lies about 0.5 eV above the valence band); Ca1 from a starting structure with bonded anions, 0.68 eV higher; Ca1 from a starting structure with bonded anions, 0.74 eV higher; Ca2 from a starting structure with bonded anions, 1.12 eV higher; Ca2 from a starting structure with bonded anions, 1.15 eV higher; Ca2 from a starting structure with bonded anions, 1.19 eV higher."]}, "run_times": {"this_property": ["The learned potential PET-OMat, relaxations of a supercell with a vacancy (79 atoms, 2 defect positions): 1.7 min on 16 vCPUs (AMD EPYC).", "r²SCAN relaxation in a fixed cell, 15 runs (6 k-points): from 21 s (80 atoms, 5 steps) to 1.9 min (79 atoms, spin-polarised, 12 steps) on 16 vCPUs (AMD EPYC), summing to 11 min.", "r²SCAN single point, 29 runs (79 atoms): from 15 s (6 k-points) to 96 s (16 k-points, spin-polarised) on 16 vCPUs (AMD EPYC), summing to 18 min.", "r²SCAN single point, 2 runs (20 atoms): 11 s (24 k-points) and 18 s (64 k-points) on 4 vCPUs (AMD EPYC).", "Together these used 8.2 vCPU-hours.", "Its runs, timed or not, include those on the perfect crystal, but not any shared ones behind its element's energy."]}}